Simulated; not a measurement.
{"formula": "Rh3In3Sn", "space_group": "R-3m", "property": "Bader charges", "method": {"name": "r²SCAN, with Bader's analysis of the density", "program": "our DFT code", "known_error": "In our tests on over 100 crystals, our DFT code's and VASP's mean charges of an element differed by 0.01 e in the median, and by about 0.3 e at most, in perchlorates, where our DFT code's match a calculation with all the electrons."}, "notes": ["A Bader charge is not an oxidation state: in a salt it's usually smaller, and in an alloy it also counts how the atoms share the space.", "Our own script averages the atoms' charges, and gives any maximum of the density on a bond between two like atoms of a non-metal or metalloid to those atoms.", "Electrons between the atoms, as in an electride, count as an atom's unless the density has a maximum there.", "The values leave out spin–orbit coupling."], "values": {"mean_charges_e": {"Rh": -0.77, "In": 0.6, "Sn": 0.49}, "mean_basin_volumes_Å3": {"Rh": 19.1, "In": 17.6, "Sn": 19.4}}, "structure": {"cell": {"a": 8.975, "c": 5.567}, "sites": [["Rh", "9d", 0.5, 0, 0.5], ["In", "9e", 0.5, 0, 0], ["Sn", "3a", 0, 0, 0]], "relaxed_in": "r²SCAN", "starting_structure": "a calculated one from the Alexandria database"}, "ground_state": {"method": "r²SCAN", "program": "our DFT code", "energy_above_hull_meV_per_atom": 73, "magnetic_order": "none"}, "run_times": {"this_property": ["Our DFT code, r²SCAN single point with Bader charges (7 atoms, 9×9×9 k-mesh): 23 s on 4 vCPUs (Intel Xeon)."]}}